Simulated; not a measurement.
{"material": "A free film of antipolar orthorhombic (Pbca) HfO2 with (001) faces, 6 layers of cations thick, at +1.5% biaxial strain, bare", "series": ["A free film of antipolar orthorhombic (Pbca) HfO2 with (001) faces, 6 layers of cations thick, bare. What changes is the strain.", "A free film of HfO2 with faces that come from the fluorite cube's {100}, 6 layers of cations thick, at +1.5% biaxial strain, bare. What changes is the phase and its face.", "A free film of a compound in the phase antipolar orthorhombic (Pbca) with (001) faces, 6 layers of cations thick, at +1.5% biaxial strain, bare. What changes is the compound."], "method": "Plane-wave PAW DFT in VASP 6.6.1, with static nuclei and a 600 eV cutoff, on a neutral periodic film of Hf24O48 with 14 Å of vacuum and a dipole correction. It was cut from the crystal's r²SCAN+rVV10 structure (indexed on a cell of 9.976, 5.215 and 5.042 Å at 90.0°, 90.0° and 90.0°), with a face of 5.294 × 10.126 Å at 90.0°. Energies are on a 2×1 k-mesh that is shifted off Γ. Levels are on a 2×2 one with Γ, which can miss a band's edge, and so are HSE06's energies, as differences from r²SCAN+rVV10's. One-shot HSE06 is HSE06's energy and levels on r²SCAN+rVV10's orbitals, without self-consistency. There is no vibrational energy, substrate or electrode. The learned potential PET-MAD, with an electrostatic term of ours, relaxed 1652 arrangements of a face on 5 cuts of the crystal, with the inside held, and then 97 whole films. It also relaxed 14 starts made from the forms that like films take at another thickness or strain, in a smaller cell or in a like compound. With steps from PET-MAD, r²SCAN+rVV10 relaxed 8 structures, and this is the lowest that keeps the phase. The others ended +0.01, +0.44, +0.45, +0.63, +0.64, +0.79 and -1.16 eV from it. No larger cell was searched, and no other phase unless this film or a like one fell into it. Every atom was free, with no symmetry. The other functionals' values are single points on that structure and on its crystal's. By our own marks, a film keeps its phase if at most a twentieth of its middle layers' bonds break, as few are new, and as vectors they lie within 0.35 Å of the crystal's on average. A bond that moves by over 1.2 Å counts as broken.", "known_errors": ["r²SCAN+rVV10's bare surface energies, as means over Wulff shapes, against 17 measured on oxides, nearly all by calorimetry on powders: 28% off on average (our mark is 25%), and 7 are too large in size; the changes between them are 79% off (mark 50%), and 37 of 49 go the right way. This missed our marks. The measurements disagree too: monoclinic ZrO2 has 3.45 J/m² by its heat of solution (Radha et al., 2009), and 1.93 by that of adsorbing water (Drazin and Castro, 2015).", "r²SCAN+rVV10's shifts of the outer atoms, against 18 from diffraction on TiO2, Al2O3, MgO and ZnO: 64% off on average (our mark is 40%), and 12 are too large in size; 16 of 18 have the right sign. This missed our marks.", "The crystals' ionisation energies in HSE06, one-shot or self-consistent, against 9 from photoemission on oxides and GaN: 7% off on average (our mark is 10%), and 3 are too large in size; the changes between them are 71% off (mark 50%), and 24 of 27 go the right way. This missed our marks.", "A search with twice the effort, from another seed, found a lower form, by over 0.02 J/m², in 0 of 40 bare films that keep their phase. The largest gain was 0.00 J/m², or 0% of their mean surface energy.", "The records give the forms so found, but a film with no such start may have missed as much.", "In PBEsol, Quantum ESPRESSO's energies for each area differ from VASP's by 1.1% on average, in 82 of our bare films.", "On average over the 348 of our bare HfO2 films that had both, one-shot HSE06 differs from self-consistent HSE06 by 0.3% in the energy for each area, +0.05 eV (+0.6%) in the ionisation energy and +0.13 eV (+2.5%) in the gap.", "Another code, our DFT code, with its own PAW files, puts the polar, antipolar and tetragonal crystals' r²SCAN+rVV10 energies over the monoclinic's within 2.1 meV per cation of VASP's, and within 3.5%."], "doubts": ["It was cut through a plane of cations, which left at least one face grooved or stepped, with its outer plane only partly filled. Its layers here are equal groups of cations in order of their heights as cut, and one may span two planes.", "Some of these results are doubtful; see the notes after them."], "thickness_at_the_crystal's_density_nm": 1.5, "r²SCAN+rVV10_phase": "Of the 100 bonds that its middle has as cut, it has broken 0, and it has made 0 new. As vectors they lie 0.08 Å from the crystal's. The coordination there is 6.8. So it keeps its phase. It is only metastable, as another film that was found lies 1.16 eV a cell (48 meV per cation) lower in r²SCAN+rVV10, at the same lattice. Of the 84 bonds that that one's middle has as cut, it has broken 16, and it has made 0 new. As vectors they lie 0.63 Å from the crystal's. The coordination there is 6.6. So it has left its phase, as it was cut. Of the compound's crystals that we calculated, each turned and strained to fit, the nearest to its middle is monoclinic (P2₁/c), with the atoms a root-mean-square 0.18 Å off, and the next is non-polar orthorhombic (Pbcn), at 0.36 Å. That is no close fit.", "energies": {"about": "The film's energy over that of its crystal under the same strain, for the area of its two faces, so it's their mean.", "surface_energy_J_per_m2": {"r²SCAN+rVV10": 2.135, "r²SCAN": 1.864, "PBEsol": 1.719, "LDA": 1.945, "one-shot HSE06": 1.698, "spread_as_percent_of_the_main_value": 20}, "the_compound's_usual_phase": "monoclinic (P2₁/c)", "the_film's_energy_over_that_phase's_crystal_meV_per_cation": {"r²SCAN+rVV10": 642.8, "r²SCAN": 581.0, "PBEsol": 542.9, "LDA": 615.1, "one-shot HSE06": 552.6}, "its_own_crystal's_part_of_that_meV_per_cation": {"r²SCAN+rVV10": 47.6, "r²SCAN": 61.3, "PBEsol": 63.8, "LDA": 72.9, "one-shot HSE06": 79.2}}, "r²SCAN+rVV10_stress": {"about": "The film's stress beyond its crystal's, as the mean of its two faces. It's positive where a face would shrink, and x is along the cell's first axis.", "surface_stress_N_per_m": {"xx": -2.04, "yy": 0.45, "xy": 0.0}, "the_crystal's_own_GPa": {"xx": 8.06, "yy": 7.13, "xy": 0.01}}, "levels_eV": {"the_top's_vacuum_over_the_bottom's": {"r²SCAN+rVV10": 1.16, "r²SCAN": 1.16, "PBEsol": 1.08, "LDA": 1.07}, "about_the_edges": "Against the vacuum beside each face. The film's own edges are its last filled and first empty levels, wherever in the film they lie. The crystal's edges are those of the bulk, placed by the mean potential at the middle layers' cations, so they leave out surface states and confinement.", "the_film's_own_edges": {"r²SCAN+rVV10": {"top": {"ionisation_energy": 7.12, "electron_affinity": 3.14}, "bottom": {"ionisation_energy": 5.96, "electron_affinity": 1.98}, "gap": 3.98}, "one-shot HSE06": {"top": {"ionisation_energy": 7.87, "electron_affinity": 2.7}, "bottom": {"ionisation_energy": 6.71, "electron_affinity": 1.54}, "gap": 5.17}}, "the_crystal's_edges": {"r²SCAN+rVV10": {"top": {"ionisation_energy": 7.86, "electron_affinity": 3.07}, "bottom": {"ionisation_energy": 6.7, "electron_affinity": 1.9}, "gap": 4.8}, "one-shot HSE06": {"top": {"ionisation_energy": 8.61, "electron_affinity": 2.56}, "bottom": {"ionisation_energy": 7.45, "electron_affinity": 1.4}, "gap": 6.05}}}, "r²SCAN+rVV10_structure": {"about": "Coordinations are Hoppe's effective ones, with their weighted bond lengths. An anion's charge is Bader's, with its hydrogens'. A face's anions are those down to 1.2 Å under its outer layer of cations.", "space_group_within_0.05_A": "Pc", "its_cut_leaves_two_like_faces": true, "the_crystal": {"coordination": 6.9, "bond_A": 2.146, "bader_charge_e": 2.67, "anions": ["8 O on 3 cations at 2.11 Å, -1.33 e", "8 O on 4 cations at 2.18 Å, -1.34 e"]}, "layers_of_cations_from_the_top": {"coordination": [5.6, 6.7, 6.8, 6.8, 6.7, 5.4], "bond_A": [2.086, 2.142, 2.146, 2.145, 2.147, 2.068], "bader_charge_e": [2.59, 2.65, 2.66, 2.66, 2.65, 2.59]}, "each_face's_anions_and_any_foreign_ones_inside": {"top": ["2 O on 2 cations at 1.97 Å, -1.22 e", "4 O on 3 cations at 2.12 Å, -1.30 e", "2 O on 4 cations at 2.19 Å, -1.33 e"], "bottom": ["2 O on 2 cations at 1.98 Å, -1.27 e", "6 O on 3 cations at 2.11 Å, -1.30 e"]}, "cell_A": [[5.294, 0.0, 0.0], [0.0, 10.126, 0.0], [0.0, 0.0, 29.9]], "fractional_positions": {"O": "0.7904 0.7917 0.7655; 0.2904 0.7083 0.7655; 0.7339 0.5045 0.7073; 0.2338 0.9956 0.7073; 0.2094 0.4899 0.7045; 0.7094 0.0102 0.7045; 0.6927 0.7552 0.6832; 0.1927 0.7449 0.6832; 0.6213 0.2897 0.6459; 0.1213 0.2104 0.6458; 0.2684 0.9784 0.6217; 0.7684 0.5217 0.6217; 0.2433 0.4752 0.6206; 0.7433 0.0248 0.6206; 0.8851 0.7941 0.5991; 0.3851 0.7059 0.5991; 0.3816 0.2093 0.5606; 0.8815 0.2908 0.5606; 0.2468 0.9784 0.5386; 0.7469 0.5217 0.5386; 0.7697 0.0228 0.5378; 0.2697 0.4772 0.5378; 0.1332 0.7101 0.5157; 0.6331 0.7900 0.5157; 0.1313 0.2092 0.4778; 0.6313 0.2909 0.4777; 0.2698 0.9767 0.4553; 0.7698 0.5234 0.4553; 0.7472 0.0216 0.4546; 0.2472 0.4785 0.4546; 0.8825 0.7910 0.4322; 0.3826 0.7091 0.4322; 0.3884 0.2035 0.3958; 0.8884 0.2965 0.3957; 0.2445 0.9762 0.3724; 0.7445 0.5240 0.3723; 0.7668 0.0225 0.3716; 0.2666 0.4776 0.3715; 0.1273 0.7105 0.3471; 0.6273 0.7898 0.3470; 0.6358 0.2788 0.3165; 0.1366 0.2216 0.3163; 0.2279 0.9786 0.2879; 0.7274 0.5218 0.2879; 0.7492 0.0153 0.2868; 0.2488 0.4853 0.2868; 0.8522 0.3010 0.2349; 0.3521 0.1996 0.2345", "Hf": "0.9801 0.6546 0.7333; 0.4801 0.8455 0.7333; 0.4684 0.5900 0.6658; 0.9684 0.9101 0.6658; 0.9667 0.3918 0.6629; 0.4667 0.1083 0.6629; 0.0417 0.1176 0.5806; 0.5418 0.3825 0.5806; 0.0445 0.6225 0.5786; 0.5445 0.8776 0.5786; 0.4734 0.1138 0.4974; 0.9733 0.3863 0.4974; 0.9742 0.8868 0.4957; 0.4741 0.6132 0.4957; 0.0444 0.1231 0.4144; 0.5444 0.3770 0.4144; 0.5430 0.8831 0.4127; 0.0429 0.6170 0.4127; 0.4725 0.6083 0.3308; 0.9727 0.8920 0.3308; 0.4713 0.0945 0.3280; 0.9709 0.4058 0.3279; 0.5197 0.3580 0.2592; 0.0206 0.1422 0.2590"}}, "notes_on_the_results": {"doubts": ["Any faces with which it leaves its phase are passed over, so its faces needn't be those that it has at other thicknesses.", "At this strain one or both faces take another form than the unstrained film's, with nearly the same energy. That, and not the strain itself, is the main cause of the change in its levels.", "No barrier towards the lower film was calculated, so this one may only rest on a shoulder on the way there."]}, "run_times": ["a crystal's r²SCAN+rVV10 relaxation in VASP, with steps from PET-MAD, 4 runs (12 to 24 atoms): 415 to 482 s each on 16 vCPUs (AMD EPYC).", "a search of the faces with the learned potential PET-MAD, 6 runs (72 atoms): 324 to 805 s each on 16 vCPUs (AMD EPYC, Intel Xeon).", "a film's r²SCAN+rVV10 relaxation in VASP, with steps from PET-MAD, 8 runs (72 atoms): 647 to 1,325 s each on 16 vCPUs (AMD EPYC, Intel Xeon).", "relaxations with the learned potential PET-MAD, 4 runs (72 atoms): 44 to 108 s each on 8 vCPUs (AMD EPYC, Intel Xeon).", "a film's single points in VASP, in r²SCAN+rVV10, r²SCAN, PBEsol and the LDA, with Bader's charges by critic2 (72 atoms): 1,301 s on 16 vCPUs (Intel Xeon).", "a film's one-shot HSE06 single point in VASP, after one in r²SCAN+rVV10 (72 atoms): 944 s on 32 vCPUs (Intel Xeon).", "a crystal's single points in VASP, in r²SCAN+rVV10, r²SCAN, PBEsol and the LDA, with Bader's charges by critic2, 2 runs (24 atoms): 298 to 457 s each on 8 vCPUs (AMD EPYC).", "a crystal's one-shot HSE06 single point in VASP, after one in r²SCAN+rVV10, 3 runs (24 atoms): 238 to 285 s each on 16 vCPUs (AMD EPYC, Intel Xeon).", "a crystal's single points in VASP, in r²SCAN+rVV10, r²SCAN, PBEsol and the LDA, with Bader's charges by critic2, 2 runs (12 to 24 atoms): 176 to 325 s each on 16 vCPUs (AMD EPYC).", "a crystal's one-shot HSE06 single point in VASP, after one in r²SCAN+rVV10 (12 atoms): 135 s on 8 vCPUs (AMD EPYC).", "a crystal's r²SCAN+rVV10 relaxation in VASP, with steps from PET-MAD, 6 runs (12 atoms): 264 to 519 s each on 8 vCPUs (AMD EPYC)."]}